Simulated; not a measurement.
{"formula": "C18N2S2Br2F10", "space_group": "P2_1/c", "property": "orbital make-up of the electronic states", "method": {"name": "r²SCAN+rVV10, with Löwdin's projections of the states", "program": "our DFT code", "known_error": "In our tests on 61 crystals, our DFT code and VASP agreed within 0.05 eV on a centre and 1 point on a share nine times in ten, but another choice of orbitals often changes a share by 10 to 60% of itself, and typically moves a centre by 0.1 eV, or by 0.3 for an early metal's d and 0.7 for a metal's p."}, "notes": ["Our DFT code projects the states on free atoms' orbitals, made orthogonal by Löwdin's method, and our own script averages over energy, so counts and shares are approximate.", "A shell's centre is the mean energy of the middle 80% of its filled states, over all its element's atoms, and its marks are the means around their 10% and 90% points. Its count includes its share of the bonds, so a formally empty shell has one too.", "Energies are from the valence-band top, and states are counted down to −12 eV. A shell may have gaps between its marks, so its centre is a mean and needn't be a level. Weight in a distant band can pull a mark far out, and the centre too.", "The shares of the highest filled and the lowest empty state are means over any states that are degenerate with them. Those within 0.3 eV can differ, since a flatter band nearby can outweigh that state.", "The rest of the states lies in shells that aren't named, such as most elements' outer s, or in no orbital, as between the atoms.", "These states are calculated without spin–orbit coupling, which would split Br 4p.", "The remaining notes are on the crystal's structure and ground state.", "In a crystal of molecules, the gap in r²SCAN+rVV10 was typically 35 to 45% narrower than by G₀W₀ in our tests."], "caution": "Some of these results are doubtful; see the notes after them.", "values": {"filled_shells": {"C 2p": {"electrons_per_atom": 2.3, "centre_eV": -6.13, "lower_mark_eV": -10.6, "upper_mark_eV": -1.2}, "N 2p": {"electrons_per_atom": 3.5, "centre_eV": -4.09, "lower_mark_eV": -9.3, "upper_mark_eV": -1.7}, "S 3p": {"electrons_per_atom": 3.7, "centre_eV": -4.08, "lower_mark_eV": -8.3, "upper_mark_eV": -1.8}, "Br 4p": {"electrons_per_atom": 4.9, "centre_eV": -3.21, "lower_mark_eV": -6.6, "upper_mark_eV": -1.5}, "F 2p": {"electrons_per_atom": 5.2, "centre_eV": -6.76, "lower_mark_eV": -9.9, "upper_mark_eV": -3.9}}, "shares_within_0.3_eV_of_the_valence_band_top_percent": {"C 2p": 64, "Br 4p": 19, "N 2p": 8, "S 3p": 5, "F 2p": 2, "the rest": 2}, "shares_within_0.3_eV_of_the_conduction_band_bottom_percent": {"C 2p": 45, "S 3p": 24, "N 2p": 22, "Br 4p": 4, "the rest": 5}, "shares_of_the_highest_filled_state_percent": {"C 2p": 63, "Br 4p": 21, "N 2p": 8, "S 3p": 4, "F 2p": 2, "the rest": 1}, "shares_of_the_lowest_empty_state_percent": {"C 2p": 46, "S 3p": 25, "N 2p": 22, "Br 4p": 3, "the rest": 4}}, "structure": {"cell": {"a": 9.9, "b": 15.275, "c": 6.231, "beta": 100.77}, "sites": [["C", "4e", 0.0325, 0.0263, 0.0906], ["C", "4e", 0.0877, 0.1167, 0.4105], ["C", "4e", 0.1991, 0.089, 0.3245], ["C", "4e", 0.3442, 0.1073, 0.415], ["C", "4e", 0.3751, 0.6318, 0.9133], ["C", "4e", 0.4016, 0.0829, 0.628], ["C", "4e", 0.432, 0.1452, 0.2905], ["C", "4e", 0.4293, 0.6572, 0.1259], ["C", "4e", 0.4604, 0.5954, 0.7841], ["N", "4e", 0.1653, 0.0384, 0.1428], ["S", "4e", 0.0636, 0.5782, 0.2403], ["Br", "4e", 0.0893, 0.189, 0.6514], ["F", "4e", 0.2425, 0.6439, 0.8343], ["F", "4e", 0.3244, 0.0429, 0.7516], ["F", "4e", 0.3473, 0.6949, 0.2455], ["F", "4e", 0.3831, 0.1731, 0.0881], ["F", "4e", 0.4103, 0.5711, 0.5805]], "relaxed_in": "r²SCAN+rVV10", "starting_structure": "a measured one from the Crystallography Open Database"}, "ground_state": {"method": "r²SCAN+rVV10", "program": "our DFT code", "energy_above_hull_meV_per_atom": 312, "magnetic_order": "none"}, "notes_on_the_results": {"notes": ["What a shell has below the lowest energy that is counted, as in the 2s bands of N, O and F, is left out, so its count can be short. That limit may run through a band here, so the marks and centres of C 2p may depend on it."]}, "run_times": {"this_property": ["Our DFT code, r²SCAN+rVV10 single point with density of states (68 atoms, 36 k-points, 216-point k-mesh for the density of states): 5.3 min on 16 vCPUs (Intel Xeon)."]}}